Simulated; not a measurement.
{"formula": "Cd2Sn2As3P", "space_group": "C2", "property": "surface energy and band edges", "of": {"face": "(1 0 0)", "terminations": ["2 As, with CdSn at 1.51 Å beneath it as cut", "CdSn, with AsP at 1.45 Å beneath it as cut"]}, "method": {"name": "r²SCAN+rVV10 on a slab", "program": "dft"}, "notes": ["The cut breaks 5.4 Cd–As (2.64 to 2.65 Å) and 5.4 Sn–As (2.61 Å) bonds per nm², for the two new faces together.", "The slab's two sides differ, so its energy and stress are their means, and any pair of numbers is in the order of the terminations.", "The slab is bare and stoichiometric. A learned potential (PET-OMat) chose its cut.", "The values leave out spin–orbit coupling."], "caution": "Some of these results are doubtful; see the notes after them.", "values": {"mean_surface_energy_J_per_m2": null, "ionisation_energy_eV": null, "electron_affinity_eV": null}, "structure": {"cell": {"a": 13.291, "b": 6.078, "c": 6.041, "beta": 116.77}, "sites": [["Cd", "4c", 0.1203, 0, 0.8598], ["Sn", "4c", 0.1243, 0.4888, 0.3771], ["As", "2a", 0, 0.7384, 0], ["As", "4c", 0.2503, 0.7401, 0.7495], ["P", "2b", 0, 0.2547, 0.5]], "relaxed_in": "r²SCAN+rVV10", "starting_structure": "a calculated one from the Open Quantum Materials Database", "slab": {"atoms": 64, "thickness_A": 23.7, "surface_cell": {"a": 8.57, "b": 8.57, "gamma": 89.7}}}, "ground_state": {"method": "r²SCAN+rVV10", "program": "dft", "energy_above_hull_meV_per_atom": 2, "magnetic_order": "none"}, "notes_on_the_results": {"notes": ["As cut, the slab seems to have an electric field inside, from a polar cut or from charge that passes between its sides, and it wasn't relaxed. Another termination of this face needn't have one. Such a field tilts a slab's levels, and makes its energy depend on its thickness. So its figures are unreliable, and none is given as a value.", "The remaining notes are on the crystal's structure and ground state.", "In r²SCAN+rVV10, a gap as narrow as this crystal's is often half the real one, or less."], "on_the_method": {"known_error": "None applies, since it gives no value."}}, "run_times": {"this_property": ["The learned potential PET-OMat, first guess at the structure, which DFT may not use (8 atoms): 6 s on 4 vCPUs (Intel Xeon).", "The learned potential PET-OMat, screening and relaxations of candidate slabs, 3 runs (at most 128 atoms): from 65 s (1 face) to 6.7 min (15 faces) on 16 vCPUs (AMD EPYC), summing to 9.0 min.", "r²SCAN+rVV10 single point, 10 runs: from 33 s (8 atoms, 140 k-points) to 4.4 min (16 atoms, 480 k-points) on 4 vCPUs, summing to 18 min.", "r²SCAN+rVV10 single point, 17 runs: from 35 s (48 atoms, 6 k-points, cell with vacuum) to 4.6 min (64 atoms, 40 k-points, cell with vacuum) on 16 vCPUs (AMD EPYC), summing to 32 min.", "r²SCAN+rVV10 relaxation in a fixed cell, 7 runs (cell with vacuum): from 90 s (48 atoms, 8 k-points, 7 steps) to 5.5 min (64 atoms, 20 k-points, 6 steps) on 16 vCPUs (AMD EPYC), summing to 17 min.", "HSE06 single point (8 atoms, 75 k-points): 19 s on 16 vCPUs (AMD EPYC).", "HSE06 single point with band energies (8 atoms, 75 k-points, bands at 5 k-points): 31 s on 16 vCPUs (AMD EPYC).", "r²SCAN+rVV10 single point with band energies, 2 runs (8 atoms, bands at 1 k-point): 16 s (75 k-points) and 31 s (5×5×5 k-mesh) on 4 vCPUs.", "r²SCAN+rVV10 single point with band energies, 2 runs (64 atoms, 15 k-points, bands at 14 k-points, cell with vacuum): 2.1 to 3.4 min each on 16 vCPUs (AMD EPYC).", "HSE06 single point, 3 runs (48 atoms, 6 k-points, cell with vacuum): 39 to 95 min each on 32 vCPUs (AMD EPYC), summing to 2.9 h.", "Together these used 113 vCPU-hours.", "These runs were for 6 cuts of its faces together."]}}